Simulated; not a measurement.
{"formula": "CaLaFeMoO6", "space_group": "Pc", "property": "a calculation that gave no result", "of": {"calculation": "magnetocrystalline anisotropy", "settings": {"functional": "r2SCAN", "self-consistent": false}}, "method": {"name": "magnetocrystalline anisotropy, for the crystal as relaxed in r²SCAN+U (U = 2.5 eV on Fe and 2.7 eV on Mo)", "program": "dft"}, "notes": ["The remaining notes are on the crystal's structure and ground state.", "The gap in r²SCAN+U may be too narrow, but a U on Mo or W can also open a gap in a crystal that is really a metal.", "r²SCAN+U can choose the wrong magnetic order, or give one to a crystal that really has none."], "structure": {"cell": {"a": 5.534, "b": 5.641, "c": 9.513, "beta": 124.9}, "sites": [["Ca", "2a", 0, 0.2004, 0], ["La", "2a", 0.4712, 0.2892, 0.4962], ["Fe", "2a", 0.2345, 0.2504, 0.7492], ["Mo", "2a", 0.7338, 0.2493, 0.2478], ["O", "2a", 0.0776, 0.0343, 0.2958], ["O", "2a", 0.3837, 0.4596, 0.1993], ["O", "2a", 0.4875, 0.0373, 0.7067], ["O", "2a", 0.578, 0.2699, 1.0005], ["O", "2a", 0.9038, 0.2242, 0.498], ["O", "2a", 0.9796, 0.4588, 0.7949]], "relaxed_in": "r²SCAN+U (U = 2.5 eV on Fe and 2.7 eV on Mo)", "starting_structure": "a calculated one from the Materials Project"}, "ground_state": {"method": "r²SCAN+U", "program": "dft", "energy_above_hull_meV_per_atom": 17, "magnetic_order": "ferrimagnetic"}, "notes_on_the_results": {"notes": ["The anisotropy is not settled, since the spins' response to spin–orbit coupling comes out unstable. An unstable response may be the method's fault, or the calculated collinear order may be no minimum."]}, "run_times": {"this_calculation": ["r²SCAN single point with force-theorem magnetic anisotropy, stopped by an error, 3 runs (20 atoms, 75 k-points, spin-polarised): 92 s to 3.2 min each on 16 vCPUs (AMD EPYC), summing to 6.5 min."]}}